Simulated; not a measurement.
{"film": "amorphous In–Ga–Zn oxide (In:Ga:Zn = 4:2:3)", "defect": "an oxygen vacancy", "method": "Plane-wave PAW DFT in VASP 6.6.1, with the potentials In_d, Ga_d_GW, Zn, O and H, at 450 eV, in a periodic amorphous cell of about 72 metal atoms, made self-consistent at the one k-point (¼, ¼, ¼). Each run begins with a rough one in PBEsol, which in a charged cell gives a BRMIX warning, as it starts from neutral atoms. Every run is a single point at a structure that r²SCAN relaxed in our DFT code, in a cell that a learned potential had quenched. A defect's structure is a minimum from a search about one site. It needn't be the lowest there, nor its charge the stable one. The cell has one defect for about 100 O, and a uniform background cancels any charge. Its O are matched to the perfect film's by the least movement, which also names any vacant site, and a distance from the defect is from the nearest of that site and its H. The O K edge is the absorption of X-rays by one O's 1s electron, in the dipole approximation, as the mean of three polarisations. The cell is made self-consistent, without spin, with a whole 1s electron or half of one taken from that O and from the cell, in the meta-GGA r²SCAN or LAK. With that density held, the empty levels are found at four special k-points. A line's energy is its level, plus the cost in total energy of the whole hole in the same functional, plus one constant for each method, which puts crystalline ZnO's highest peak at 537.6 eV, the median of seven published spectra, which span 1.1 eV. Lines are Gaussians, 1 eV wide at half height, and there are no vibrations or excitations of a second electron. Everything is for 528 to 548 eV. The edge is where the cross-section first reaches 0.25 Mb, the mean energy is weighted by it, and a peak is a maximum that stands out by 3% of the highest. An initial-state shift is the depth of r²SCAN's 1s level with no hole, less the mean in the perfect cell. For that, the levels of the half of the atoms that lie furthest from the defect are aligned with the perfect cell's. The O is the hydroxyl's, or at a vacancy the one within 4 Å whose level the vacancy changes most, up or down. It's compared with the O at the same site of the perfect film. A film's spectrum would be the mean over all its O. The initial-state shifts aren't corrected for the charged defect's periodic images or background. In, Ga and Zn count as bonded to O within 2.65, 2.35 and 2.5 Å, and to H within 2.45, 2.2 and 2.25, and H to O within 1.3.", "film's_making": "The film is modelled by 6 cubic, periodic and stoichiometric cells of 168 atoms, with no surface and no hydrogen of their own. A learned potential cooled each from a melt, at 10 K/ps from 1,900 to 700 K, at no pressure. 2 more of this film's cells were dropped for beginning to crystallise. r²SCAN relaxed the cells to zero pressure, though a cube keeps a shear stress of about 1 GPa, and aged them: it put a vacancy (neutral, and +2) or a proton at each O, or a hydride beside each metal atom, relaxed, undid that and relaxed again, and kept any form that was over 0.04 eV lower with no O–O or metal–metal bond. A wider search can still find lower ones. A sputtered or ALD film isn't made so, and its structure may differ.", "known_errors": "At three sites in r²SCAN with a whole hole, a 3×3×3 mesh in place of the four k-points changed the cross-section by 1% on average, and moved the edge and peaks by at most 0.1 eV, though a faint peak can come or go. No larger cell was tried, and no second code has repeated a spectrum.", "lab_check": "Six measured peaks of crystalline β-Ga₂O₃, In₂O₃ and Mg(OH)₂ were compared with our nearest ones. On the scale that we had fixed beforehand, from the highest peaks of ZnO and MgO, r²SCAN's with a whole hole were 1.0 eV off on average, or 30% of the peaks' spacing, which misses our bar of 15%. That matched different peaks of MgO, so after seeing the spectra we set the scale here on ZnO alone. On it the miss is 0.5 eV (15%) with a whole hole in either functional, which is no fresh test. Half a hole does as well on the oxides, but gives no separate first peak in the hydroxide. The heights weren't checked, and we found no measured spectrum of a film like these or of a defect.", "series": "O K edges: oxygen vacancies in amorphous In–Ga–Zn oxide (In:Ga:Zn = 4:2:3)", "cell": {"name": "cell 4, site 80", "atoms_with_no_defect": "In32 Ga16 Zn24 O96", "side_Å": 12.96, "film's_density_g/cm³": 6.04}, "charge": "+2", "metals_about_the_vacant_site_in_the_perfect_film": "In2GaZn", "atoms_within_4_Å_of_the_defect_or_described_below,_by_their_numbers_in_this_cell,_xyz_in_Å": "the vacant site: 0.00 0.00 0.00; O 72: 1.14 -1.45 -0.07; Zn 68: 1.73 0.18 -0.99; In 18: -1.37 -1.59 0.70; O 102: -0.88 -0.13 2.09; Ga 47: -0.74 1.61 1.48; O 94: -1.00 2.08 -0.33; O 95: 0.55 0.40 -2.55; In 27: -1.54 0.78 -2.01; O 162: -2.68 -0.11 -0.42; O 78: 2.21 1.58 0.24; Zn 60: 0.53 -2.84 -1.20; Ga 40: 2.26 1.22 2.01; O 110: -1.40 -2.83 -1.03; O 133: 0.71 2.08 2.52; In 19: 2.60 -1.96 1.29; O 106: 2.24 -0.53 2.72; O 108: -0.16 -2.82 2.31; O 155: -2.39 2.18 2.10; In 23: 0.30 -1.23 3.72; O 142: -1.85 -0.88 -3.39; O 100: 3.44 0.40 -1.96; In 16: 0.09 3.78 -1.25", "about_this_form": ["A wider search in r²SCAN has since found a lower form at this site and charge."], "O": "atom 72", "is": "the most changed O within 4 Å", "neighbours_(and_how_many_O_each_metal_has)": "Zn at 1.89 Å (4 O), Zn at 1.96 Å (4 O), In at 2.05 Å (4 O), In at 2.62 Å (6 O)", "from_the_defect_Å": 1.84, "in_the_perfect_film": "Zn at 1.89 Å (4 O), Zn at 2.02 Å (4 O), In at 2.04 Å (5 O), Zn at 2.14 Å (4 O)", "moved_from_there_Å": 1.21, "initial-state_shift_in_r²SCAN_eV": 0.73, "of_which_the_change_from_the_perfect_film_eV": 0.41, "absorption_in_the_perfect_film": {"cross-section_in_Mb_at_every_0.5_eV_from_528_eV": {"r²SCAN, whole hole": "0.00 0.00 0.00 0.00 0.00 0.03 0.10 0.20 0.34 0.50 0.66 0.80 0.83 0.80 0.88 0.89 0.79 0.74 0.71 0.69 0.65 0.63 0.66 0.61 0.50 0.45 0.46 0.49 0.49 0.48 0.51 0.56 0.57 0.48 0.39 0.34 0.33 0.34 0.35 0.35 0.38", "r²SCAN, half a hole": "0.00 0.00 0.00 0.00 0.02 0.06 0.13 0.25 0.38 0.54 0.68 0.76 0.77 0.82 0.93 0.96 0.94 0.92 0.89 0.83 0.77 0.78 0.81 0.72 0.60 0.57 0.59 0.58 0.57 0.58 0.65 0.71 0.67 0.54 0.44 0.40 0.41 0.41 0.41 0.44 0.44", "LAK, whole hole": "0.00 0.00 0.00 0.00 0.01 0.04 0.12 0.21 0.35 0.51 0.68 0.79 0.79 0.77 0.86 0.85 0.75 0.70 0.67 0.65 0.62 0.61 0.63 0.58 0.48 0.43 0.44 0.47 0.46 0.46 0.49 0.54 0.55 0.47 0.38 0.33 0.32 0.33 0.34 0.35 0.38"}, "peaks_in_eV_(and_Mb)": {"r²SCAN, whole hole": "533.9 (0.84), 535.3 (0.91), 543.7 (0.58)", "r²SCAN, half a hole": "535.4 (0.96), 538.9 (0.81), 543.5 (0.71)", "LAK, whole hole": "533.7 (0.81), 535.2 (0.88), 543.8 (0.56)"}, "edge_eV": {"r²SCAN, whole hole": 531.71, "r²SCAN, half a hole": 531.51, "LAK, whole hole": 531.66}, "mean_energy_eV": {"r²SCAN, whole hole": 538.75, "r²SCAN, half a hole": 538.94, "LAK, whole hole": 538.71}}, "absorption_with_the_defect": {"cross-section_in_Mb_at_every_0.5_eV_from_528_eV": {"r²SCAN, whole hole": "0.00 0.00 0.00 0.00 0.01 0.08 0.22 0.27 0.38 0.54 0.64 0.74 0.91 0.94 0.84 0.83 0.95 0.93 0.73 0.61 0.55 0.51 0.53 0.56 0.56 0.53 0.51 0.44 0.36 0.31 0.28 0.27 0.26 0.26 0.30 0.34 0.36 0.37 0.39 0.39 0.38", "r²SCAN, half a hole": "0.00 0.00 0.00 0.00 0.02 0.11 0.22 0.35 0.50 0.61 0.64 0.76 0.89 0.88 0.85 0.96 1.09 1.04 0.94 0.85 0.74 0.69 0.71 0.75 0.74 0.71 0.62 0.51 0.43 0.38 0.34 0.31 0.30 0.34 0.36 0.38 0.40 0.41 0.41 0.41 0.42", "LAK, whole hole": "0.00 0.00 0.00 0.00 0.02 0.12 0.23 0.26 0.39 0.56 0.65 0.77 0.93 0.93 0.82 0.81 0.89 0.85 0.68 0.60 0.54 0.49 0.51 0.54 0.54 0.51 0.48 0.42 0.36 0.30 0.26 0.26 0.25 0.26 0.30 0.33 0.35 0.36 0.38 0.38 0.37"}, "peaks_in_eV_(and_Mb)": {"r²SCAN, whole hole": "534.3 (0.96), 536.2 (0.97), 539.7 (0.56)", "r²SCAN, half a hole": "534.2 (0.90), 536.1 (1.10), 539.6 (0.75)", "LAK, whole hole": "534.2 (0.95), 536.1 (0.90), 539.7 (0.55)"}, "edge_eV": {"r²SCAN, whole hole": 531.28, "r²SCAN, half a hole": 531.12, "LAK, whole hole": 531.41}, "mean_energy_eV": {"r²SCAN, whole hole": 538.24, "r²SCAN, half a hole": 538.35, "LAK, whole hole": 538.17}}, "change_from_the_perfect_film_eV": {"edge": {"r²SCAN, whole hole": -0.43, "r²SCAN, half a hole": -0.4, "LAK, whole hole": -0.24}, "mean energy": {"r²SCAN, whole hole": -0.5, "r²SCAN, half a hole": -0.6, "LAK, whole hole": -0.54}}, "run_times": ["r²SCAN ground state, with core levels and field gradients, in VASP, 2 runs (167 to 168 atoms): 431 to 626 s each on 16 vCPUs (AMD EPYC, Intel Xeon).", "r²SCAN single point with a core hole, and its absorption at that density, in VASP, 2 runs (167 to 168 atoms): 1,518 to 1,962 s each on 16 vCPUs (AMD EPYC, Intel Xeon).", "r²SCAN single point with half a core hole, and its absorption at that density, in VASP, 2 runs (167 to 168 atoms): 2,235 to 2,264 s each on 16 vCPUs (Intel Xeon).", "LAK single point with a core hole, and its absorption at that density, in VASP, 2 runs (167 to 168 atoms): 2,182 to 2,659 s each on 16 vCPUs (AMD EPYC, Intel Xeon).", "LAK ground state, with core levels and field gradients, in VASP, 2 runs (167 to 168 atoms): 510 to 653 s each on 16 vCPUs (Intel Xeon)."]}